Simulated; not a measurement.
{"formula": "Ba2BiCuO6", "space_group": "I4/mmm", "property": "electric field gradients and quadrupole couplings", "method": {"name": "r²SCAN", "program": "dft", "known_error": "In our tests on 74 crystals, 83 quadrupole couplings of various elements lay typically 10% from the measured ones, and within 25% four times in five, though small ones can be far off."}, "notes": ["The gradients are for atoms at rest. Vzz is the tensor's principal value of largest size. A coupling is the size of eQVzz/h, for the isotope's tabulated quadrupole moment Q (Stone, IAEA, INDC(NDS)-0833, 2021, and for Bi arXiv:2503.19488). A site's number counts its element's sites in the structure's order. The gradients are calculated with harder PAW data than usual, which can change the gradients at elements other than Bi by about a tenth.", "Spin–orbit coupling is left out, which can move the gradients at and beside Bi. In our tests it moved some heavy elements' by next to nothing, and Bi's in Bi₂Se₃ by over half."], "caution": "Some of these results are doubtful; see the notes after them.", "values": {"sites": {"Ba": {"Vzz_1e21_V_per_m2": 0.64, "asymmetry": 0.0, "isotope": "137Ba", "quadrupole_coupling_size_MHz": 3.66, "highest_NQR_line_MHz": 1.83}, "Bi": {"Vzz_1e21_V_per_m2": -44.8, "asymmetry": 0.0, "Vzz_axis": "along c (towards a neighbouring O)", "isotope": "209Bi", "quadrupole_coupling_size_MHz": 457, "highest_NQR_line_MHz": 76.2}, "Cu": {"Vzz_1e21_V_per_m2": -14.7, "asymmetry": 0.0, "isotope": "63Cu", "quadrupole_coupling_size_MHz": 78.1, "highest_NQR_line_MHz": 39.0}, "O1": {"Vzz_1e21_V_per_m2": 17.0, "asymmetry": 0.0, "isotope": "17O", "quadrupole_coupling_size_MHz": 10.5, "highest_NQR_line_MHz": 3.15}, "O2": {"Vzz_1e21_V_per_m2": 16.3, "asymmetry": 0.06, "isotope": "17O", "quadrupole_coupling_size_MHz": 10.1, "highest_NQR_line_MHz": 3.02}}}, "structure": {"cell": {"a": 5.698, "c": 8.749}, "sites": [["Ba", "4d", 0, 0.5, 0.25], ["Bi", "2a", 0, 0, 0], ["Cu", "2b", 0, 0, 0.5], ["O", "4e", 0, 0, 0.2316], ["O", "8h", 0.2666, 0.2666, 0]], "relaxed_in": "r²SCAN", "starting_structure": "a calculated one from the Alexandria database"}, "ground_state": {"method": "r²SCAN", "program": "dft", "energy_above_hull_meV_per_atom": 44, "magnetic_order": "none"}, "notes_on_the_results": {"notes": ["By Löwdin's projections, Bi's p orbital along the axis of Vzz holds 0.58 electrons, and the two across it 0.56 each on average. These counts move charge from anions to cations, so they compare only between sites with like neighbours, and to about 0.03 electron. In our tests an imbalance of under 0.2 electron followed the gradient poorly.", "At Ba, Cu, O1 and O2, a coarser mesh of k-points may change the gradient by up to a quarter, or by 0.04 × 10²¹ V/m² where it is small.", "The remaining notes are on the crystal's structure and ground state.", "The crystal's relaxation began in space group C2/m with 10 atoms in the primitive cell, and ended within 0.03 Å of the higher symmetry of space group I4/mmm.", "The ground state's bands, in r²SCAN, touch or overlap only slightly, and that functional can close a real gap."]}, "run_times": {"this_property": ["r²SCAN single point with electric field gradients, 2 runs (10 atoms, 800 eV cutoff): 41 s (11×11×11 k-mesh) and 79 s (2,880 k-points) on 16 vCPUs (AMD EPYC).", "r²SCAN single point (10 atoms, 576 k-points): 13 s on 16 vCPUs (AMD EPYC).", "Together these used 35 vCPU-minutes."]}}